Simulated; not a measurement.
{"material": "amorphous B₁O₀.₉₁N₀.₃₉ on InAs", "family": "amorphous insulators on silicon, germanium and other cubic channels", "design": {"channel": "InAs", "host": "B", "guest": null, "share": 0.3, "nitrogen": 0.3}, "what": "band alignment of amorphous B₁O₀.₉₁N₀.₃₉ and InAs(001), as the mean of 10 stacks", "method": "A stack is periodic, with two abrupt interfaces on InAs(001), and has no native oxide, interlayer, hydrogen or fixed charge. Both of the channel's faces end in In. The insulator has just enough extra anions to take the electrons of the faces' cut bonds. The insulator was melted and quenched between the faces by the learned potential PET-MAD, with every mass set to 25 u, under restraints that keep the channel whole, its back bonds free of anions, the anions apart and the film unpolarised. Then r²SCAN relaxed it for up to about eight steps at one k-point, with the channel's inner planes held, and lined up the two sides by the potentials at their atoms. The insulator's edges are medians over 6 cells of the glass alone, which PET-MAD quenched and r²SCAN relaxed. They are from PBE0 with 1/ε∞ of exact exchange, in one snapshot of PET-MAD's zero-point and 300 K vibrations. The channel's edges are HSE06's at r²SCAN's lattice, with the valence edge raised as spin–orbit coupling raises r²SCAN's. The code is our DFT code, but for the channel's lattice and spin–orbit shift and the glass's ε∞, which are VASP's. The optical permittivity is from r²SCAN in VASP.", "check_against_measurements": {"summary": "This method failed its check, against internal photoemission from one group on 12 channels and photoemission from seven groups on silicon. Between channels, a change in the insulator's conduction edge over the channel's valence edge was 0.68 eV off (root mean square), where 0.5 was allowed and predicting no change gives 0.70. A change of insulator was 0.69 eV off for electrons, against 0.64, and 0.87 for holes, against 0.92. Without silica, both were about twice as far off as predicting no change. Against internal photoemission, the conduction edges of insulators other than silica lay 0.5 eV too low on silicon, on average, and 0.5 eV too high on germanium. Barriers for holes were 0.7 eV too high on average, and Al₂O₃'s and HfO₂'s on silicon 0.9 to 2.3 eV too high. Nine of the alloy channels weren't compared, SiGe among them. The channel's gap, which the barrier for electrons subtracts, is unchecked, as are the density, the permittivity and the bonds.", "properties": {}}, "caveats": ["The potential feels no long-range field, and it sets where the ions near the interface end up, and so the interface's dipole. Melting eight pairs again in r²SCAN moved their mean barriers by up to 0.7 eV, and the standard errors leave that out.", "A stack has a gap if r²SCAN gives it over 0.3 eV at its one k-point. The others are averaged in, and the mean is unsound if they are the majority.", "By our own rule, a cell is partly crystallised if its cations' strongest Bragg peak is over half a perfect crystal's. Glassy ones have 0.15 to 0.4 of it, and some lie between.", "The hybrid's gaps of these glasses can miss those of real films by about 2 eV either way. Silica's is 9.9 eV against a measured 8.9 (Afanas'ev and Stesmans, 2000)."], "percent_of_stacks_with_a_gap": 10.0, "channel_gap_ev": 0.236, "values": {"electron_barrier_ev": null, "hole_barrier_ev": null, "insulator_gap_ev": 8.107, "density_g_cm3": 1.68, "optical_permittivity": 2.305}, "standard_errors_of_sampling": {"electron_barrier_ev": 0.228, "hole_barrier_ev": 0.208, "insulator_gap_ev": 0.256, "density_g_cm3": 0.027, "optical_permittivity": 0.025}, "standard_deviation_between_stacks_ev": 0.447, "with_the_glass_edges_from": {"r2scan": {"electron_barrier_ev": null, "hole_barrier_ev": null}, "hse06": {"electron_barrier_ev": null, "hole_barrier_ev": null}, "dielectric_dependent_pbe0_at_rest": {"electron_barrier_ev": null, "hole_barrier_ev": null}}, "partly_crystallised_but_counted_with_the_rest": {"stacks": "0 of 10", "cells_of_the_glass": "0 of 6"}, "definitions": "The barrier for holes is the channel's valence edge less the insulator's, and that for electrons is the insulator's conduction edge less the channel's. By our own rule, the glass's valence edge passes over one filled level for every 20 anions, which in oxides usually puts it 0.2 to 0.7 eV under the highest, and with nitrogen can put it further. Its conduction edge passes over up to as many empty levels that are spread over fewer than ten atoms.", "notes_on_the_results": {"why_null": "Most of this design's stacks have no gap, so charge can cross their interfaces and pin the line-up. The mean barriers are left null, as are those of each stack with no gap."}, "run_times": ["r²SCAN and HSE06 on the channel's crystal in our DFT code (8 atoms): 52 s on 16 vCPUs (AMD EPYC).", "melt, quench and vibrations of the glass with PET-MAD, 6 runs (136 atoms): 3,403 to 3,578 s each on 4 vCPUs (AMD EPYC).", "r²SCAN relaxation of the glass in our DFT code, 6 runs (136 atoms): 225 to 454 s each on 16 vCPUs (AMD EPYC).", "levels of the glass in our DFT code, once with HSE06 and twice with dielectric-dependent PBE0, 6 runs (136 atoms): 219 to 426 s each on 16 vCPUs (AMD EPYC, Intel Xeon).", "melt and quench of the insulator on the channel with PET-MAD, 10 runs (308 atoms): 629 to 2,347 s each on 16 vCPUs (AMD EPYC, Intel Xeon).", "r²SCAN relaxation of the stack in our DFT code, 10 runs (308 atoms): 593 to 1,280 s each on 16 vCPUs (Intel Xeon)."]}